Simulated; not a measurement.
{"formula": "Ni15Zn4Al", "space_group": "P4/mmm", "property": "plasma frequency and Fermi velocity", "method": {"name": "r²SCAN", "program": "The DFT code and BoltzTraP2 26.3.1", "known_error": "In our tests on 28 metals, its plasma frequencies missed the measured ones by 13% in the median and were mostly too high, most of all in the magnets Fe and FeSn, at 1.7 and 2.6 times the measured."}, "notes": ["BoltzTraP2 interpolated the bands from 1600 irreducible k-points. The sums over the Fermi surface are at 300 K, without spin–orbit coupling. The plasma frequency is Drude's, unscreened. All electrons are taken to have one mean free path λ, which isn't calculated. Correlations that make electrons heavier are left out.", "These are the figures of the magnetic order that is given, and can change much with that order.", "The remaining notes are on the crystal's structure and ground state.", "r²SCAN can give a metal moments that are too large, or that the real one lacks, and can choose the wrong order."], "structure": {"cell": {"a": 3.531, "c": 17.659}, "sites": [["Ni", "1a", 0, 0, 0], ["Ni", "2e", 0, 0.5, 0.5], ["Ni", "2g", 0, 0, 0.1997], ["Ni", "2g", 0, 0, 0.4], ["Ni", "4i", 0, 0.5, 0.0995], ["Ni", "4i", 0, 0.5, 0.2999], ["Zn", "2h", 0.5, 0.5, 0.2001], ["Zn", "2h", 0.5, 0.5, 0.3999], ["Al", "1c", 0.5, 0.5, 0]], "relaxed_in": "r²SCAN", "starting_structure": "a calculated one from the Alexandria database"}, "values": {"plasma_frequency_eV": 4.66, "rms_fermi_velocity_1e5_m_per_s": 3.82, "resistivity_times_mean_free_path_1e-16_ohm_m2": 10.3, "lowest_plasma_frequency_eV": 4.29, "highest_plasma_frequency_eV": 4.83, "resistivity_times_mean_free_path_along_best_axis_1e-16_ohm_m2": 9.43, "resistivity_times_mean_free_path_along_worst_axis_1e-16_ohm_m2": 12.6, "spin_polarisation_of_current_percent": 22}, "ground_state": {"method": "r²SCAN", "program": "dft", "energy_above_hull_meV_per_atom": 18, "magnetic_order": "ferromagnetic"}, "notes_on_the_results": {"notes": ["The plasma frequency is 4.83 eV in the ab plane and 4.29 along c, with a root mean square of 4.66.", "The resistivity times λ is 9.43 × 10⁻¹⁶ Ω m² in the ab plane and 12.6 along c, with a harmonic mean of 10.3.", "The mean plasma frequency is 3.64 eV for the majority spin and 2.90 eV for the minority spin, which add in squares. In these sums the two spins have 0.13 and 0.50 states per eV and atom, with root-mean-square velocities of 6.68 and 2.66 × 10⁵ m/s. With one relaxation time, the current's spin polarisation is 22%, in favour of the majority spin."]}, "run_times": {"this_property": ["r²SCAN single point with band energies, 22 runs (20 atoms, 1,014 k-points, spin-polarised): from 49 s (bands at 132 k-points) to 91 s (bands at 160 k-points) on 16 vCPUs, summing to 28 min.", "BoltzTraP2, band interpolation and Boltzmann transport, 5 runs (20 atoms): from 18 s (40 bands, 56 irreducible k-points) to 44 s (41 bands, 1,600 irreducible k-points) on 4 vCPUs (AMD EPYC), summing to 2.1 min.", "Together these used 7.6 vCPU-hours."]}}